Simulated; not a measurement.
{"formula": "Eu2In", "space_group": "Pnma", "property": "electric field gradients and quadrupole couplings", "method": {"name": "r²SCAN", "program": "dft", "known_error": "In our tests on 74 crystals, none a known magnet or with a U, 83 quadrupole couplings lay typically 10% from the measured ones, but small ones can be far off, and in four salts with nearly degenerate d orbitals Fe's Mössbauer splittings were mostly 1.6 to 3 times too large."}, "notes": ["The gradients are for atoms at rest. Vzz is the tensor's principal value of largest size. A coupling is the size of eQVzz/h, for the isotope's tabulated quadrupole moment Q (Stone, IAEA, INDC(NDS)-0833, 2021). A site's number counts its element's sites in the structure's order.", "Spin–orbit coupling is left out, which can move the gradients at and beside Eu and In. In our tests it moved some heavy elements' by next to nothing, and Bi's in Bi₂Se₃ by over half.", "We haven't compared a gradient at Eu with measurement, so the known error doesn't cover it.", "The gradients are those of the magnetic state, whose order, uneven filling of the orbitals or slight distortion can give a site a gradient or an asymmetry that the structure's symmetry forbids. Where it makes a site's atoms differ, the largest is given. An NQR line leaves out the hyperfine field of that order, which would split it.", "The remaining notes are on the crystal's structure and ground state.", "r²SCAN puts Eu's filled 4f levels too high, which narrows the gap of a compound of divalent Eu or closes it, and its volume can be 5% too small.", "r²SCAN can choose the wrong magnetic order in a metal."], "caution": "The crystal's structure or ground state is in some doubt; see the notes after the results.", "values": {"sites": {"Eu1": {"Vzz_1e21_V_per_m2": 4.38, "asymmetry": 0.01, "isotope": "151Eu", "quadrupole_coupling_size_MHz": 95.6, "highest_NQR_line_MHz": 28.7}, "Eu2": {"Vzz_1e21_V_per_m2": -2.1, "asymmetry": 0.58, "isotope": "151Eu", "quadrupole_coupling_size_MHz": 46.0, "highest_NQR_line_MHz": 13.0}, "In": {"Vzz_1e21_V_per_m2": 5.97, "asymmetry": 0.7, "Vzz_axis": "towards a neighbouring Eu", "isotope": "115In", "quadrupole_coupling_size_MHz": 112, "highest_NQR_line_MHz": 17.8}}}, "structure": {"cell": {"a": 7.241, "b": 5.487, "c": 10.211}, "sites": [["Eu", "4c", 0.0239, 0.25, 0.2067], ["Eu", "4c", 0.1886, 0.25, 0.577], ["In", "4c", 0.2263, 0.25, 0.9004]], "relaxed_in": "r²SCAN", "starting_structure": "a measured one from the Crystallography Open Database"}, "ground_state": {"method": "r²SCAN", "program": "dft", "energy_above_hull_meV_per_atom": 0, "magnetic_order": "antiferromagnetic"}, "notes_on_the_results": {"notes": ["By Löwdin's projections, In's p orbital along the axis of Vzz holds 0.74 electrons, and the two across it 0.81 each on average. These counts move charge from anions to cations, so they compare only between sites with like neighbours, and to about 0.03 electron. In our tests an imbalance of under 0.2 electron followed the gradient poorly.", "At Eu1 and Eu2, a coarser mesh of k-points may change the gradient by up to a quarter, or by 0.04 × 10²¹ V/m² where it is small.", "The remaining notes are on the crystal's structure and ground state.", "Its volume ends 5% smaller than in the measured structure from which it began, which is beyond the usual error."]}, "run_times": {"this_property": ["r²SCAN single point with electric field gradients, 2 runs (12 atoms, spin-polarised): 2.5 min (224 k-points) and 3.4 min (490 k-points) on 16 vCPUs (AMD EPYC).", "r²SCAN single point (12 atoms, 240 k-points, spin-polarised): 2.7 min on 16 vCPUs (AMD EPYC).", "Together these used 2.3 vCPU-hours."]}}